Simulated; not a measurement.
{"formula": "Y3RuPd2", "space_group": "P4/mmm", "property": "surface energy and work function", "of": {"face": "(1 0 0)", "terminations": ["3 Y, with RuPd2 at 1.72 Å beneath it as cut", "RuPd2, with 3 Y at 1.72 Å beneath it as cut"]}, "method": {"name": "r²SCAN on a slab", "program": "our DFT code", "known_error": "In our r²SCAN tests, work functions were 0.2 eV too low on average and up to 0.7 (37 faces of 16 crystals), and five elements' mean surface energies within 21% of measurement; compounds' are untested."}, "notes": ["The surface stress is rough: in our test on one face of a metal, it went from 0.8 to 1.9 N/m with the mesh and the thickness.", "The slab's two sides differ, so its energy and stress are their means, and any pair of numbers is in the order of the terminations.", "The slab is bare and stoichiometric. A learned potential (PET-OMat) chose its cut and starting positions, from which r²SCAN relaxed it, with its middle held. A reconstruction may have been missed, and no other thickness was tried."], "structure": {"cell": {"a": 3.44, "c": 10.516}, "sites": [["Y", "1a", 0, 0, 0], ["Y", "2g", 0, 0, 0.3423], ["Ru", "1d", 0.5, 0.5, 0.5], ["Pd", "2h", 0.5, 0.5, 0.1668]], "relaxed_in": "r²SCAN", "starting_structure": "a calculated one from the Alexandria database", "slab": {"atoms": 30, "thickness_A": 17.2, "surface_cell": {"a": 3.44, "b": 10.52, "gamma": 90.0}}}, "values": {"mean_surface_energy_J_per_m2": 1.78, "work_function_eV": [3.25, 4.37], "mean_tensile_surface_stress_averaged_over_directions_N_per_m": 0.4, "outer_atoms_move_out_from_slab_middle_A": [{"Y": -0.06}, {"Ru": -0.48, "Pd": -0.24}]}, "ground_state": {"method": "r²SCAN", "program": "our DFT code", "energy_above_hull_meV_per_atom": 11, "magnetic_order": "none"}, "repeats": [{"of": "a slab", "report": ["VASP repeated this slab, with its atoms where our DFT code left them. Its figures, with our DFT code's in brackets, are: surface energy 1.79 J/m² (1.78 J/m²); surface stress 0.3 N/m (0.4 N/m); work function 3.25 and 4.37 eV (3.25 and 4.37 eV).", "Its runs were for 2 slabs together."]}], "notes_on_the_results": {"notes": ["The cut breaks 22.1 Y–Pd (3.00 to 3.05 Å), 11.1 Y–Ru (2.94 Å), 8.3 Y–Y (3.44 Å), 5.5 Pd–Pd (3.44 Å) and 2.8 Ru–Ru (3.44 Å) bonds per nm², for the two new faces together.", "Another cut of this face gives 1.57 J/m².", "Another cut of this face gives 1.74 J/m²."]}, "run_times": {"this_property": ["The learned potential PET-OMat, first guess at the structure, which DFT may not use (6 atoms): 10 s on 4 vCPUs (AMD EPYC).", "The learned potential PET-OMat, screening and relaxations of candidate slabs, 4 runs (at most 112 atoms): from 22 s (1 face) to 2.2 min (14 faces) on 16 vCPUs, summing to 4.2 min.", "Our DFT code, r²SCAN relaxation in a fixed cell (6 atoms, 121 k-points, cell with vacuum, 4 steps): 17 s on 4 vCPUs (AMD EPYC).", "Our DFT code, r²SCAN relaxation in a fixed cell, 4 runs (cell with vacuum): from 37 s (30 atoms, 44 k-points, 4 steps) to 2.0 min (60 atoms, 22 k-points, 6 steps) on 16 vCPUs, summing to 5.2 min.", "Our DFT code, r²SCAN single point, 4 runs (6 atoms): from 30 s (1,792 k-points) to 73 s (1,600 k-points) on 4 vCPUs, summing to 2.8 min.", "Our DFT code, r²SCAN single point, 6 runs: from 13 s (12 atoms, 912 k-points) to 88 s (60 atoms, 48 k-points, cell with vacuum) on 16 vCPUs (AMD EPYC), summing to 5.5 min.", "Together these used 4.2 vCPU-hours.", "These runs were for 5 cuts of its faces together."]}}